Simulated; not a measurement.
{"formula": "CaGaN", "space_group": "P4/nmm", "property": "Bader charges", "method": {"name": "r²SCAN, with Bader's analysis of the density", "program": "our DFT code", "known_error": "In our tests on over 100 crystals, our DFT code's and VASP's mean charges of an element differed by 0.01 e in the median, and by about 0.3 e at most, in perchlorates, where our DFT code's match a calculation with all the electrons."}, "notes": ["A Bader charge is not an oxidation state: in a salt it's usually smaller, and in an alloy it also counts how the atoms share the space.", "Our own script averages the atoms' charges, and gives any maximum of the density on a bond between two like atoms of a non-metal or metalloid to those atoms.", "Electrons between the atoms, as in an electride, count as an atom's unless the density has a maximum there."], "values": {"mean_charges_e": {"Ca": 1.46, "Ga": 0.31, "N": -1.77}, "mean_basin_volumes_Å3": {"Ca": 12.3, "Ga": 18.0, "N": 17.3}}, "structure": {"origin_choice": 2, "cell": {"a": 3.562, "c": 7.504}, "sites": [["Ca", "2c", 0.25, 0.25, 0.1487], ["Ga", "2c", 0.25, 0.25, 0.5822], ["N", "2c", 0.25, 0.25, 0.8276]], "relaxed_in": "r²SCAN", "starting_structure": "a measured one from the Crystallography Open Database"}, "ground_state": {"method": "r²SCAN", "program": "our DFT code", "energy_above_hull_meV_per_atom": 0, "magnetic_order": "none"}, "run_times": {"this_property": ["Our DFT code, r²SCAN single point with Bader charges (6 atoms, 968 k-points): 6 s on 4 vCPUs (AMD EPYC)."]}}